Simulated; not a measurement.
{"formula": "Bi2MnTe4", "space_group": "R-3m", "property": "relaxed structure and ground state", "method": {"name": "BEEF-vdW", "program": "VASP 6.6.1", "in_general": "The crystal is relaxed with density functional theory in VASP, a plane-wave PAW code, using BEEF-vdW, a nonlocal van der Waals functional that was trained on molecules, solids and surfaces, with spin. DFT starts from a learned potential's guess (PET-MAD or PET-OMat) where that lies near the starting structure, and from the starting structure too where the guess goes far. A few collinear magnetic orders are tried wherever a moment survives, and the relaxation keeps the starting symmetry unless such an order lowers it. All this is at 0 K, for perfectly ordered crystals, without zero-point energy, spin–orbit coupling or a Hubbard U. VASP gives the energies, forces and stresses, and our own optimiser moves the atoms and the cell, with the stress corrected for the finite cutoff.", "caveats": ["Spin–orbit coupling, which is left out, may narrow or close this gap. In our tests on 266 insulators with bismuth, pooled over methods from PBE and r²SCAN to hybrids and G₀W₀, it took 0.45 eV off the gap in the median, and up to 1.7."]}, "values": {"volume_Å3_per_atom": 34.14, "density_g_per_cm3": 6.83, "formation_energy_eV_per_atom": -0.232, "band_gap_eV": 0.79, "least_direct_gap_eV": 0.86, "magnetic_order": "antiferromagnetic", "net_spin_moment_μB_per_formula_unit": 0.0, "largest_atomic_spin_moment_μB": 4.37}, "structure": {"cell": {"a": 4.396, "c": 42.844}, "sites": [["Bi", "6c", 0, 0, 0.4205], ["Mn", "3a", 0, 0, 0], ["Te", "6c", 0, 0, 0.1281], ["Te", "6c", 0, 0, 0.2972]], "relaxed_in": "BEEF-vdW", "starting_structure": "a measured one from the Crystallography Open Database", "before_relaxation": {"space_group": "R-3m", "cell": {"a": 4.334, "c": 40.91}, "sites": [["Bi", "6c", 0, 0, 0.4249], ["Mn", "3a", 0, 0, 0], ["Te", "6c", 0, 0, 0.1333], ["Te", "6c", 0, 0, 0.2944]]}}, "measured": ["Measured at an unlisted temperature: a = 4.334 Å and c = 40.910 Å (Lee et al., CrystEngComm, 2013; COD 7210230). The relaxed volume is 7.8% larger. In the measured cell, the relaxed fractional coordinates put every atom within 0.22 Å of its measured place."], "notes_on_the_results": {"notes": ["Relaxed Bi₂MnTe₄: space group R-3m, 7 atoms in the primitive cell, 34.14 Å³ per atom, 6.83 g/cm³", "Neighbours: Bi has 6 Te (3 at 3.08 and 3 at 3.35 Å) [BiTe₆ octahedron, angles 82 to 93°]. Mn has 6 Te at 2.97 Å [MnTe₆ octahedron, angles 85 to 95°]. Te1 has 3 Bi at 3.08 Å. Te2 has 3 Mn at 2.97 Å and 3 Bi at 3.35 Å.", "The strongest bonds, judged by their lengths, form layers, and the shortest contact between those is Te–Te at 4.17 Å.", "DFT ends in this structure both from the starting structure and from a learned potential's guess.", "Formation energy: −0.232 eV per atom, from rhombohedral Bi (space group R-3m), α-Mn (space group I-43m, taken as ferrimagnetic, unlike the real metal) and trigonal Te (space group P3_121).", "Magnetism: antiferromagnetic, with no net moment. Spins are opposed in 2/3 of the Mn–Mn pairs at 4.40 Å. The spins form alternating (101) layers, 3.8 Å apart. The moments within atomic spheres, whose radii are about 0.4 of each atom's shortest bond and so grow with it, are Mn ±4.37 μB.", "This is the lowest state found from four collinear starts. On the structure to which parallel spins first relaxed, rougher runs with fewer k-points give the states these energies in meV per Mn, by the share of Mn–Mn pairs that are opposed: this order (2/3 at 4.39 Å and 1/3 at 14.84 Å), −5.8; 2/3 at 4.39 Å and 2/3 at 14.84 Å, −5.5; none at 4.39 Å and all at 14.84 Å, −0.6; parallel, 0. With each relaxed and with the full k-points, this state lies 6.7 meV per Mn below parallel spins.", "Band gap (BEEF-vdW): 0.79 eV, indirect. The least direct gap is 0.86 eV. That is in the zone of the magnetic cell, which is twice as large as the crystal's primitive cell and folds its bands. Spin–orbit coupling, which is left out, may narrow or close this gap. In our tests on 266 insulators with bismuth, pooled over methods from PBE and r²SCAN to hybrids and G₀W₀, it took 0.45 eV off the gap in the median, and up to 1.7."]}, "run_times": {"this_calculation": ["VASP, BEEF-vdW single point, 13 runs (spin-polarised): from 23 s (7 atoms, 49 k-points, light settings) to 11 min (14 atoms, 64 k-points, light settings) on 16 vCPUs, summing to 32 min.", "The learned potential PET-OMat, finite-difference Hessian to precondition DFT's relaxation, 6 runs: from 10 s to 13 s (both of those: 7 atoms) on 4 vCPUs (AMD EPYC), summing to 68 s.", "VASP, BEEF-vdW relaxation, 6 runs (spin-polarised): from 7.0 min (7 atoms, 100 k-points, 4 steps) to 53 min (14 atoms, 64 k-points, 5 steps) on 16 vCPUs, summing to 95 min.", "VASP, BEEF-vdW single point with band energies (14 atoms, 64 k-points, bands at 143 k-points, spin-polarised): 20 min on 16 vCPUs (Intel Xeon).", "Together these used 39 vCPU-hours."]}}